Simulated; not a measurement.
{"subject": "Segregation of B in place of Si to the coincidence interface of tetragonal MoSi2(110) with two sheets of graphene", "series": ["Guests in place of Si at the coincidence interface of tetragonal MoSi2(110) with two sheets of graphene, in which the guest changes", "B in place of Si at the interfaces of MoSi2 (C11b), in which the other material or the faces that meet changes"], "method": "Plane-wave PAW r²SCAN+rVV10, at a cutoff of 450 eV, with no spin–orbit coupling, zero-point energy or entropy. The periodic cell has 124 sites and one guest for every 0.71 nm² of the interface, 9.0 Å from its images. Its size is fixed, and its second interface, whose atoms are held, is 14.6 Å away across the MoSi2. The learned potential PET-MAD proposed forms at the interface from 101 starts. r²SCAN+rVV10 relaxed 16 of those forms, mostly the likeliest to be lowest. The perfect crystal, in a cell of 81 sites, was searched likewise. Throughout, the perfect crystal included, the guest replaces one Si atom. It may prefer another sort of site, which isn't compared here. A guest beside a vacancy wasn't tried, and a large one may lie lower there. Nor was it tried on the sites of the C or inside that, where it may lie lower. Relaxations ran to 0.015 eV/Å, looser than the program's default, on 6 k-points with a Gaussian smearing of 0.25 eV. Each energy is a single point on 36 k-points, at a smearing of 0.15 eV, with a search for lower electronic states, extrapolated to no smearing. In those the program solves a few k-points and interpolates to the rest, which isn't its default, and the search's trials take a coarser mesh. The other cells' meshes are about as dense. The other methods are such single points on r²SCAN+rVV10's lowest structures, scaled to their own volume of MoSi2: rev-vdW-DF2 (390 eV, lengths × 1.0065) and RPBE+D4 (390 eV, lengths × 0.9919). Neighbours are an element's atoms up to 1.25 times as far as its nearest. A segregation energy is a form's energy less that of the guest's lowest form in the perfect crystal, so a negative one means that the interface binds it. The perfect crystal's lowest form was also relaxed in r²SCAN in a cell of 432 sites. That changes its lowest energy by -0.05 eV in r²SCAN, -0.04 eV in RPBE and -0.04 eV in rev-vdW-DF2, and the segregation energies count from there. r²SCAN+rVV10 takes r²SCAN's change. RPBE+D4 takes RPBE's change. Whether the guest would dissolve or precipitate isn't tested.", "known_errors": "In our tests on 6 cases at interfaces, twice the area moved the lowest segregation energy by 0.04 eV on average (8% of the mean size, and at most 0.11 eV), and the change in the work of separation by 0.07 eV on average (8% of the mean size, and at most 0.18 eV). Harder searches on other potentials found a form over 0.05 eV lower, in the bulk or at the interface, in none of 20 random cases, and on the faces in 4 of 20. None of those tests had a compound wire or SiO2. In MoSi2 and WSi2 a defect's energy can converge slowly with the cell's size. So a weak binding's sign may differ at a lower coverage. ", "lab_check": "Too few measurements could be compared to pass or fail our segregation energies at interfaces. Against the only one, a loosely measured enthalpy at Al's interface with Al₂O₃, r²SCAN bound the guest too weakly, by 57% of the measured size.", "clean_interface": {"method": "r²SCAN+rVV10", "surface_cells_of_wire_and_partner": [4, 13], "angle_between_their_shortest_lattice_vectors_deg": 13.9, "wire_strain_percent": 0, "partner_principal_strains_percent": [2.1, 1.8], "wire_thickness_A": 14.6, "partner_thickness_A": 6.7, "wire_atoms_in_a_full_layer": 12, "wire_atoms_added_at_the_interface": 0, "wires_outer_layers": [{"atoms": 12, "spacing_from_the_partners_first_layer_A": 3.38}], "pairs_across_the_interface": {"Mo-C": {"shortest_A": 3.4}, "Si-C": {"shortest_A": 3.37}}, "work_of_separation_J_m2": 0.48, "work_of_parting_one_layer_within_the_wire_J_m2": 4.67, "found_by": "learned potentials' searches over translations and the number of the wire's formula units, with the lowest forms relaxed in r²SCAN+rVV10. The orientation and termination were chosen, and the interface was kept sharp."}, "in_the_perfect_crystal": [{"form": "in place of Si", "r²SCAN+rVV10": {"site_without_the_guest": {"neighbours": "9 Si at a mean 2.87 Å and 5 Mo at a mean 2.60 Å", "Voronoi_volume_A3": 13.3}, "guest_to_neighbours_A": {"Si": [2.38, 2.61, 2.61, 2.61, 2.61], "Mo": [2.51, 2.51, 2.51, 2.51, 2.76]}, "guest_Voronoi_volume_A3": 12.6, "largest_move_of_the_host_A": 0.09, "guest_Bader_charge_e": -0.55}}], "at_the_interface": [{"form": "in place of Si, 2.6 Å from the plane", "such_places_per_nm2": 1.42, "r²SCAN+rVV10": {"site_without_the_guest": {"neighbours": "6 Si at a mean 2.79 Å and 4 Mo at a mean 2.60 Å", "Voronoi_volume_A3": 16.2}, "guest_off_that_site_A": 1.48, "guest_to_neighbours_A": {"Si": [2.0, 2.01, 2.05], "Mo": [2.32, 2.39, 2.48, 2.72]}, "guest_Voronoi_volume_A3": 12.9, "largest_move_of_the_host_A": 0.3, "guest_Bader_charge_e": -1.67, "segregation_energy_eV": -0.16}}, {"form": "in place of Si, 2.6 Å from the plane", "such_places_per_nm2": 1.42, "r²SCAN+rVV10": {"site_without_the_guest": {"neighbours": "4 Si at a mean 2.61 Å, 4 Mo at a mean 2.60 Å and 7 C at a mean 3.80 Å", "Voronoi_volume_A3": 16.2}, "guest_off_that_site_A": 1.49, "guest_to_neighbours_A": {"Si": [2.0, 2.01, 2.05], "Mo": [2.31, 2.4, 2.48, 2.72]}, "guest_Voronoi_volume_A3": 12.8, "largest_move_of_the_host_A": 0.3, "guest_Bader_charge_e": -1.66, "segregation_energy_eV": -0.16}}, {"form": "off its site, 2.6 Å from the plane, with one Si site left empty 1.5 Å away", "such_places_per_nm2": 1.42, "r²SCAN+rVV10": {"site_without_the_guest": {"neighbours": "4 Si at a mean 2.61 Å, 4 Mo at a mean 2.60 Å and 8 C at a mean 3.82 Å", "Voronoi_volume_A3": 16.2}, "guest_off_that_site_A": 1.5, "guest_to_neighbours_A": {"Si": [2.0, 2.01, 2.05], "Mo": [2.32, 2.39, 2.49, 2.72]}, "guest_Voronoi_volume_A3": 12.8, "largest_move_of_the_host_A": 0.31, "guest_Bader_charge_e": -1.66, "segregation_energy_eV": -0.16}}, {"form": "in place of Si, 2.6 Å from the plane", "such_places_per_nm2": 1.42, "r²SCAN+rVV10": {"site_without_the_guest": {"neighbours": "6 Si at a mean 2.79 Å, 4 Mo at a mean 2.60 Å and 8 C at a mean 3.83 Å", "Voronoi_volume_A3": 16.2}, "guest_off_that_site_A": 1.49, "guest_to_neighbours_A": {"Si": [2.0, 2.01, 2.05], "Mo": [2.31, 2.4, 2.48, 2.73]}, "guest_Voronoi_volume_A3": 12.8, "largest_move_of_the_host_A": 0.3, "guest_Bader_charge_e": -1.66, "segregation_energy_eV": -0.15}}, {"form": "in place of Si, 2.6 Å from the plane (the roomiest site)", "such_places_per_nm2": 1.42, "r²SCAN+rVV10": {"site_without_the_guest": {"neighbours": "4 Si at a mean 2.60 Å and 4 Mo at a mean 2.60 Å", "Voronoi_volume_A3": 16.2}, "guest_off_that_site_A": 1.49, "guest_to_neighbours_A": {"Si": [2.0, 2.01, 2.05], "Mo": [2.32, 2.39, 2.49, 2.72]}, "guest_Voronoi_volume_A3": 12.9, "largest_move_of_the_host_A": 0.31, "guest_Bader_charge_e": -1.66, "segregation_energy_eV": -0.15}}, {"form": "off its site, 2.6 Å from the plane, with one Si site left empty 1.5 Å away", "such_places_per_nm2": 1.42, "r²SCAN+rVV10": {"site_without_the_guest": {"neighbours": "6 Si at a mean 2.79 Å, 4 Mo at a mean 2.60 Å and 8 C at a mean 3.82 Å", "Voronoi_volume_A3": 16.2}, "guest_off_that_site_A": 1.5, "guest_to_neighbours_A": {"Si": [2.0, 2.01, 2.05], "Mo": [2.31, 2.4, 2.48, 2.71]}, "guest_Voronoi_volume_A3": 12.8, "largest_move_of_the_host_A": 0.31, "guest_Bader_charge_e": -1.67, "segregation_energy_eV": -0.14}}, {"form": "in place of Si, 3.9 Å from the plane (the tightest site)", "such_places_per_nm2": 1.42, "r²SCAN+rVV10": {"site_without_the_guest": {"neighbours": "5 Mo at a mean 2.59 Å and 7 Si at a mean 2.77 Å", "Voronoi_volume_A3": 13.2}, "guest_to_neighbours_A": {"Mo": [2.33, 2.49, 2.5, 2.57, 2.82], "Si": [2.36, 2.41, 2.65, 2.66, 2.71]}, "guest_Voronoi_volume_A3": 12.3, "largest_move_of_the_host_A": 0.24, "guest_Bader_charge_e": -0.57, "segregation_energy_eV": 0.02}}], "lowest_form": {"segregation_energy_eV": {"r²SCAN+rVV10": -0.16, "rev-vdW-DF2": -0.1, "RPBE+D4": 0.0}, "agreement": "In r²SCAN+rVV10 and rev-vdW-DF2 the interface binds the guest. In RPBE+D4 the value is within 0.05 eV of zero. They span 0.16 eV, or 100% of the largest."}, "structure": {"about": "The lowest form at the interface, relaxed in r²SCAN+rVV10, in Å, from the guest outwards. The interface is normal to z.", "cell": [[9.019, 0.0, 0.0], [4.488, 7.823, 0.0], [0.143, -0.216, 21.327]], "atoms": "B 0.00 0.00 0.00; Si -1.29 0.61 -1.40; Si -0.10 -1.64 1.16; Si 1.18 -0.87 -1.43; Mo 2.16 -0.16 0.82; Mo -2.24 -0.15 0.83; Mo 1.06 1.80 -1.34; Mo -1.15 -2.08 -1.33; Si 2.16 2.46 0.93; Si -2.37 2.47 0.94; Si -1.16 3.14 -1.26; Si 3.32 0.50 -1.31; Si 2.21 -2.75 0.92; Si -2.29 -2.77 0.91; Si -3.41 -0.80 -1.30; Si -0.04 1.17 -3.60; Si 1.08 -3.43 -1.31; Si -0.06 -1.46 -3.61; Mo -0.08 3.80 0.91; Mo -3.46 1.82 -1.36; Mo 2.21 -0.15 -3.60; Mo -2.30 -0.14 -3.59; C 0.28 -0.65 4.31; C -1.11 -0.25 4.32; C 1.32 0.35 4.30; C -1.46 1.15 4.31; Si 4.48 1.17 0.93; Si 3.31 3.14 -1.31; C 0.97 1.76 4.30; C -0.42 2.15 4.30; C 0.63 -2.06 4.32; Si 2.18 2.45 -3.56; Si -4.59 -1.47 0.89; Si -2.32 2.47 -3.59; C -2.15 -1.25 4.31; Si -3.43 -3.44 -1.29; Si 2.23 -2.76 -3.60; Si -2.29 -2.75 -3.57; C 2.71 -0.05 4.29; Mo -0.06 3.77 -3.58; C -0.41 -3.06 4.32; C 2.02 -2.46 4.31; C -1.79 -2.66 4.32; C -2.84 1.56 4.32; C 3.06 -1.45 4.31; C 2.01 2.76 4.30; C -0.77 3.56 4.27; C -3.53 -0.85 4.31; C 3.75 0.96 4.31; C -3.88 0.56 4.32; Si 4.46 1.17 -3.60; Mo 4.44 3.73 0.82; C 3.40 2.36 4.31; Si -4.56 -1.45 -3.60; Si -1.19 0.51 -5.85; Si 1.08 -0.79 -5.86; Mo -5.67 -2.10 -1.36; Mo 1.07 1.81 -5.85; C -2.83 -3.66 4.30; Mo -1.18 -2.10 -5.85; C -4.57 -1.85 4.30; Si -1.18 3.12 -5.85; Si 3.32 0.50 -5.86; C -4.22 -3.26 4.28; Si -3.43 -0.79 -5.86; Mo 4.44 3.77 -3.59; Si 1.08 -3.41 -5.85; Mo -3.44 1.81 -5.85; C 4.44 3.36 4.30; Si 3.33 3.12 -5.84; Si -3.43 -3.41 -5.84; C 0.03 0.87 7.61; C -1.00 -0.13 7.62; C 1.42 0.46 7.61; C -0.65 -1.54 7.63; C 5.83 2.96 4.31; C 1.77 -0.94 7.61; C 0.74 -1.94 7.62; C -0.32 2.27 7.61; C -2.39 0.26 7.62; C 2.46 1.47 7.61; Si -0.04 1.17 -8.13; C -1.69 -2.55 7.63; C -1.70 2.67 7.62; Si -0.07 -1.46 -8.13; C -2.74 1.67 7.64; C 0.72 3.28 7.60; C 3.16 -1.34 7.63; C -3.43 -0.74 7.61; C 1.09 -3.35 7.61; Mo 2.20 -0.15 -8.09; C 2.11 2.87 7.60; Mo -2.31 -0.14 -8.09; Mo -5.68 -2.10 -5.85; C -3.08 -2.14 7.62; C 3.85 1.06 7.61; C -1.34 -3.95 7.61; C 4.20 -0.34 7.61; Si 2.18 2.45 -8.13; C -6.65 -3.86 4.30; Si -2.33 2.46 -8.13; Si 2.23 -2.74 -8.13; Si -2.29 -2.74 -8.13; Mo -0.06 3.77 -8.09; C -4.11 -3.15 7.62; C 4.89 2.07 7.62; Si 4.47 1.17 -8.13; Si -4.57 -1.46 -8.13; C 4.54 3.47 7.60; C -5.50 -2.74 7.64; Mo 4.45 3.77 -8.09; Si -1.21 0.49 -10.35; Si 1.11 -0.79 -10.35; Mo 1.08 1.80 -10.29; Mo -1.18 -2.10 -10.30; C -6.54 -3.75 7.62; Si 3.30 0.49 -10.35; Si -1.16 3.13 -10.35; Si -3.41 -0.78 -10.36; Si 1.05 -3.42 -10.36; Mo -3.44 1.82 -10.30; Si 3.35 3.13 -10.34; Si -3.45 -3.42 -10.34; Mo -5.68 -2.11 -10.30"}, "run_times": ["r²SCAN+rVV10 stresses of the perfect crystal, for its lattice, in the DFT code (3 atoms): 45 s on 16 vCPUs (AMD EPYC).", "relaxations with the learned potential PET-MAD, which propose the guest's sites, 2 runs (81 to 124 atoms): 34 to 265 s each on 16 vCPUs (AMD EPYC).", "r²SCAN+rVV10 relaxation, 21 runs (81 to 124 atoms): 80 to 1,255 s each on 8 vCPUs (AMD EPYC, Intel Xeon).", "r²SCAN+rVV10 single point, with a search for lower electronic states, in the DFT code, 10 runs (81 to 124 atoms): 275 to 1,727 s each on 8 vCPUs (AMD EPYC, Intel Xeon).", "rev-vdW-DF2 stresses of the perfect crystal, for its lattice, in the DFT code (3 atoms): 36 s on 16 vCPUs (Intel Xeon).", "rev-vdW-DF2 single point, with a search for lower electronic states, in the DFT code, 6 runs (81 to 124 atoms): 101 to 379 s each on 8 vCPUs (AMD EPYC, Intel Xeon).", "RPBE+D4 stresses of the perfect crystal, for its lattice, in the DFT code (3 atoms): 41 s on 16 vCPUs (AMD EPYC).", "RPBE+D4 single point, with a search for lower electronic states, in the DFT code, 4 runs (81 to 124 atoms): 154 to 337 s each on 8 vCPUs (AMD EPYC, Intel Xeon).", "r²SCAN relaxation (81 atoms): 315 s on 8 vCPUs (Intel Xeon).", "r²SCAN single point, with a search for lower electronic states, in the DFT code, 2 runs (81 atoms): 231 to 279 s each on 8 vCPUs (AMD EPYC).", "PBEsol stresses of the perfect crystal, for its lattice, in the DFT code (3 atoms): 20 s on 16 vCPUs (AMD EPYC).", "PBEsol single point, with a search for lower electronic states, in the DFT code, 2 runs (81 atoms): 78 to 82 s each on 8 vCPUs (AMD EPYC).", "RPBE stresses of the perfect crystal, for its lattice, in the DFT code (3 atoms): 19 s on 16 vCPUs (AMD EPYC).", "RPBE single point, with a search for lower electronic states, in the DFT code, 2 runs (81 atoms): 85 to 99 s each on 8 vCPUs (AMD EPYC).", "r²SCAN relaxation (432 atoms): 19 s on one H100.", "r²SCAN single point, with a search for lower electronic states, in the DFT code, 2 runs (432 atoms): 49 to 69 s each on one H100.", "PBEsol single point, with a search for lower electronic states, in the DFT code, 2 runs (432 atoms): 21 to 35 s each on one H100.", "RPBE single point, with a search for lower electronic states, in the DFT code, 2 runs (432 atoms): 19 to 32 s each on one H100.", "rev-vdW-DF2 single point, with a search for lower electronic states, in the DFT code, 2 runs (432 atoms): 21 to 34 s each on one H100."]}